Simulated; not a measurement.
{"film": "borosilicate glass with four B to 15 Si", "guest": "Fe", "charge": "+1", "method": "Plane-wave PAW DFT in our DFT code, at Γ, in fixed periodic cells with one added atom of the guest. Many starts were proposed by a learned potential, and r²SCAN found every structure here, with a cutoff of 330 eV, coarse grids and a held total spin. Energies are single points at those structures, with a free spin and the program's search for lower electronic states, in r²SCAN, r²SCAN+rVV10 and PBEsol at 570 eV, and in HSE06 and DD-PBE0 at 510 eV. (The cutoffs are smooth, and the program's warnings quote their upper ends, 10% higher.) Another method may prefer another site, spin or path than r²SCAN's. DD-PBE0 is PBE0 with 1/ε∞ of exact exchange, here 0.47. A full shell with a wide gap was tested for a magnetic state only in r²SCAN. There is no spin–orbit coupling, and no thermal or zero-point term. A cell's highest filled and lowest empty Kohn–Sham levels are given where they lie at the guest, shifted for its images, which can put them outside the gap.", "cells": "The film is modelled by 5 periodic cells, with no surface, which were chosen from 12 for a low energy and a wide gap. Each was built from chosen groups, with no dangling bond, by Wooten, Winer and Weaire's bond switching on our own rough springs, at a chosen 2.12 g/cm³, so its chemistry is assumed, and a deposited film has more defects. The learned potential PET-MAD-S 1.6 then relaxed each, with or without a brief anneal, and kept whichever of 40 or more local disturbances lowered it, and r²SCAN+rVV10 relaxed it to zero stress. This record uses 2 of them.", "check_against_measurements": "This film and charge haven't been checked. In the method's main check, which it missed, singly charged ions' barriers in SiO₂ and As₂Se₃ were about a quarter too low. Six looser comparisons were from 56% too low to 31% too high, and four disputed or doubtful measurements were missed by factors of 2 to 9.", "known_errors": "Cells' barriers scatter by a median 21% of their mean. A missed chain leaves a barrier too high, and a missed site too low. Searched twice as hard from another seed, 11 barriers under 2.8 eV moved by a mean of 7% (37% at worst). Higher ones are usually too high: 11 moved by a mean of 12% (39% at worst), mostly downwards. The RPA, at r²SCAN's structures, differed from 113 full shells' barriers by a mean of 4%, and VASP's r²SCAN from 14 barriers by 1%. In cells four times as large, 9 barriers at charge +1 moved by a mean of 1.4%, and 3 other saddles weren't found again. Real films have rarer and deeper traps, and other defects, than a few small cells do.", "film_alone": {"atoms_in_a_cell": {"Si": 30, "B": 8, "O": 72}, "density_g_per_cm3": 2.11, "r²SCAN_permittivity_at_Γ_as_a_median_of_three_cells": {"static": 3.62, "optical": 2.11}, "gap_at_Γ_eV": {"r²SCAN": 6.36, "r²SCAN+rVV10": 6.22, "PBEsol": 5.68, "HSE06": 7.48, "DD-PBE0": 10.54}}, "definitions": "A cell's barrier is the highest top on the lowest chain of hops found that takes the guest from its lowest site to a site at least 10 Å away, and counts from the lowest site. The search, in r²SCAN, pulled the guest from the low sites in many directions, ran elastic bands between some of them, converged the saddles that mattered, and relaxed to both sides of each. The other methods were run only at the first site and r²SCAN's one or two highest tops, so they can miss their own highest. It's that atom's own barrier, with no field and no other defect. The charge is the whole cell's, and the barrier has no correction for its images. The film's strain energy is that of its atoms as they stand, with the guest taken away, over the untouched film. Its lasting change compares the last site with the first, each emptied and relaxed. Two of the film's atoms count as bonded up to 0.33 Å over their covalent radii's sum, unless both are Si, Ge, B or P and they share two or more N, O or C neighbours. A bond is listed as broken or made only if their distance also changes by over 0.5 Å, and a metal's contacts with metals, Si or Ge aren't listed.", "this_charge's_mean_energy_over_the_stablest_at_mid-gap_eV": {"r²SCAN": 0.0, "HSE06": 0.0}, "mean_barrier_eV": {"r²SCAN": 0.75, "r²SCAN+rVV10": 0.76, "PBEsol": 0.69, "HSE06": 0.68, "DD-PBE0": 0.72}, "methods_spread_percent_of_r²SCAN's": 11, "methods_agree_on_the_cells'_order": false, "rates": {"about": "log₁₀ of the rate a second of such a move, from each method's mean barrier, with an assumed prefactor of 10¹³ a second, no field, and the film and the charge unchanged. An error of 0.2 eV is 1.5 powers of ten at 400 °C.", "100 °C": {"r²SCAN": 2.9, "r²SCAN+rVV10": 2.7, "PBEsol": 3.7, "HSE06": 3.8, "DD-PBE0": 3.3, "r²SCAN's_slowest_and_fastest_cells": [2.8, 2.9]}, "400 °C": {"r²SCAN": 7.4, "r²SCAN+rVV10": 7.3, "PBEsol": 7.8, "HSE06": 7.9, "DD-PBE0": 7.6, "r²SCAN's_slowest_and_fastest_cells": [7.3, 7.4]}}, "by_cell": {"cell 1": {"search": "131 pulls and 10 bands met 68 sites and 17 converged saddles, in 6,912 force calls, of which the last 3,754 gained little or nothing.", "barrier_eV": {"r²SCAN": 0.76, "r²SCAN+rVV10": 0.77, "PBEsol": 0.62, "HSE06": 0.71, "DD-PBE0": 0.81}, "r²SCAN": {"lowest_site": {"film's_bonds_changed": "none", "neighbours_Å": "O 1.91, O 1.94", "guest's_Bader_charge_e": 0.83, "cell's_moment_μB": 3.0, "guest's_Hirshfeld_moment_μB": 2.95, "highest_filled_level": {"over_the_film's_valence_edge_eV": 2.37, "share_on_the_guest": 0.82}, "lowest_empty_level": {"over_the_film's_valence_edge_eV": 4.43, "share_on_the_guest": 0.89}, "film's_strain_energy_eV": 0.65, "atoms_within_3.6_Å_of_the_guest_xyz": "O -0.70 1.66 -0.64; O 0.89 -1.50 0.85; O 1.44 0.63 2.24; B -1.93 2.10 -0.05; Si 1.77 -0.95 2.17; B 0.80 -2.86 0.41; Si -0.04 2.49 -1.97; O -2.02 2.08 1.29; O -0.42 -3.29 0.07; O 1.53 2.17 -2.02; O 3.10 0.11 -1.60"}, "highest_top": {"distance_from_the_lowest_site_Å": 8.7, "film's_bonds_changed_since_then": "none", "neighbours_Å": "O 2.06, O 2.15, B 2.29, O 2.37", "guest's_Bader_charge_e": 0.93, "cell's_moment_μB": 3.0, "guest's_Hirshfeld_moment_μB": 2.95, "highest_filled_level": {"over_the_film's_valence_edge_eV": 2.56, "share_on_the_guest": 0.91}, "lowest_empty_level": {"over_the_film's_valence_edge_eV": 3.97, "share_on_the_guest": 0.51}, "film's_strain_energy_eV": 0.6, "atoms_within_3.6_Å_of_the_guest_xyz": "O 1.94 -0.65 0.25; O -1.35 -1.11 -1.25; B -0.09 -1.66 -1.58; O -1.64 -1.37 1.02; B -2.19 -1.53 -0.22; O 0.52 -2.57 -0.71; Si 1.96 -2.31 -0.02; O -0.27 2.35 -1.94; O 0.38 -1.43 -2.82; O 2.32 1.48 1.62; Si 3.03 0.09 1.26; O 2.06 1.35 -2.34"}, "hops": [{"top_eV": 0.59, "neighbours_at_the_top_Å": "O 2.04, O 2.10", "next_site_eV": 0.45, "neighbours_there_Å": "O 2.20, O 2.21, O 2.23, O 2.36", "guest_moves_Å": 3.1, "film's_largest_move_Å": 0.3}, {"top_eV": 0.71, "neighbours_at_the_top_Å": "O 2.17, O 2.19, O 2.33", "next_site_eV": 0.25, "neighbours_there_Å": "O 2.04, O 2.08, O 2.22, O 2.48", "guest_moves_Å": 3.7, "film's_largest_move_Å": 0.5, "lesser_sites_passed": 2}, {"top_eV": 0.53, "top_is": "the highest point of a pull or a band, as no saddle converged", "neighbours_at_the_top_Å": "O 2.03, O 2.10, O 2.24, O 2.45", "next_site_eV": 0.17, "neighbours_there_Å": "O 2.07, O 2.16, O 2.19, B 2.21, O 2.28", "guest_moves_Å": 2.3, "film's_largest_move_Å": 0.3, "lesser_sites_passed": 1}, {"top_eV": 0.76, "neighbours_at_the_top_Å": "O 2.06, O 2.15, B 2.29, O 2.37", "next_site_eV": 0.53, "neighbours_there_Å": "O 2.01, O 2.08, O 2.16", "guest_moves_Å": 2.8, "film's_largest_move_Å": 0.7, "lesser_sites_passed": 1}], "film's_bonds_changed_at_the_end": "none", "lasting_change_in_the_film_eV": 0.0}}, "cell 2": {"search": "119 pulls and 11 bands met 73 sites and 20 converged saddles, in 7,789 force calls, of which the last 4,298 gained little or nothing.", "barrier_eV": {"r²SCAN": 0.75, "r²SCAN+rVV10": 0.76, "PBEsol": 0.76, "HSE06": 0.66, "DD-PBE0": 0.64}, "r²SCAN": {"lowest_site": {"film's_bonds_changed": "none", "neighbours_Å": "O 1.94, O 1.99, O 2.56", "guest's_Bader_charge_e": 0.84, "cell's_moment_μB": 3.0, "guest's_Hirshfeld_moment_μB": 2.95, "highest_filled_level": {"over_the_film's_valence_edge_eV": 2.5, "share_on_the_guest": 0.87}, "lowest_empty_level": {"over_the_film's_valence_edge_eV": 4.46, "share_on_the_guest": 0.85}, "film's_strain_energy_eV": 0.67, "atoms_within_3.6_Å_of_the_guest_xyz": "O -0.55 0.12 1.86; O 0.57 -0.11 -1.90; O 2.37 -0.90 -0.37; B 0.55 0.53 2.70; Si 2.16 -0.67 -1.97; Si -1.71 -0.89 2.54; O 1.57 -0.33 2.77; Si -0.25 0.19 -3.34; O -1.81 0.04 -3.01; O -3.03 -0.69 1.68"}, "highest_top": {"distance_from_the_lowest_site_Å": 4.1, "film's_bonds_changed_since_then": "none", "neighbours_Å": "O 2.05, O 2.06", "guest's_Bader_charge_e": 0.85, "cell's_moment_μB": 3.0, "guest's_Hirshfeld_moment_μB": 2.93, "highest_filled_level": {"over_the_film's_valence_edge_eV": 2.76, "share_on_the_guest": 0.9}, "lowest_empty_level": {"over_the_film's_valence_edge_eV": 4.01, "share_on_the_guest": 0.55}, "film's_strain_energy_eV": 0.51, "atoms_within_3.6_Å_of_the_guest_xyz": "O -0.30 -0.25 -2.01; O -1.19 -1.17 1.22; O -1.37 -2.20 -1.20; B -0.89 -1.52 -2.25; O 0.94 -0.97 2.55; Si -0.66 -0.95 2.77; Si -1.91 -2.34 0.31; O 2.22 -0.10 -2.11; Si 0.92 0.44 -2.91; O -1.11 0.55 3.16"}, "hops": [{"top_eV": 0.72, "neighbours_at_the_top_Å": "O 2.28, O 2.32, O 2.35", "next_site_eV": 0.59, "neighbours_there_Å": "O 2.12, O 2.12", "guest_moves_Å": 2.5, "film's_largest_move_Å": 0.5}, {"top_eV": 0.75, "neighbours_at_the_top_Å": "O 2.05, O 2.06", "next_site_eV": 0.26, "neighbours_there_Å": "O 2.02, O 2.07, O 2.26", "guest_moves_Å": 4.9, "film's_largest_move_Å": 0.4, "lesser_sites_passed": 3}, {"top_eV": 0.51, "neighbours_at_the_top_Å": "O 2.19, O 2.23, O 2.30", "next_site_eV": 0.12, "neighbours_there_Å": "O 2.01, O 2.09, O 2.26", "guest_moves_Å": 2.4, "film's_largest_move_Å": 0.5, "lesser_sites_passed": 1}, {"top_eV": 0.61, "neighbours_at_the_top_Å": "O 2.09, O 2.36, O 2.38", "next_site_eV": 0.15, "neighbours_there_Å": "O 2.01, O 2.10, O 2.25", "guest_moves_Å": 2.4, "film's_largest_move_Å": 0.4}, {"top_eV": 0.59, "neighbours_at_the_top_Å": "O 2.07, O 2.19, O 2.35", "next_site_eV": 0.42, "neighbours_there_Å": "O 1.96, O 2.02, O 2.20", "guest_moves_Å": 2.4, "film's_largest_move_Å": 1.0}, {"top_eV": 0.55, "neighbours_at_the_top_Å": "O 2.00, O 2.02, O 2.18", "next_site_eV": 0.4, "neighbours_there_Å": "O 2.10, O 2.12, O 2.17, O 2.21", "guest_moves_Å": 1.3, "film's_largest_move_Å": 0.3}], "film's_bonds_changed_at_the_end": "none", "lasting_change_in_the_film_eV": 0.07}}}, "run_times": ["further relaxations at one charge, in r²SCAN at the searches' cutoff, in our DFT code, 2 runs (111 atoms): 295 to 412 s each on one H100.", "a stretch of the search for hops, in r²SCAN at the searches' cutoff, in our DFT code, 2 runs (111 atoms): 2,822 to 3,021 s each on one H100.", "single points in r²SCAN, with the search for lower states, in our DFT code, 7 runs (110 to 111 atoms): 65 to 1,401 s each on 8 vCPUs (AMD EPYC 9755).", "single points in r²SCAN, then r²SCAN+rVV10, then PBEsol, with the search for lower states, in our DFT code, 6 runs (111 atoms): 305 to 800 s each on 8 vCPUs (AMD EPYC 9755).", "single points in HSE06, then DD-PBE0, with the search for lower states, in our DFT code, 6 runs (111 atoms): 50 to 91 s each on one H100.", "relaxations of the film with the guest taken out, in r²SCAN at the searches' cutoff, in our DFT code, 2 runs (110 atoms): 231 to 317 s each on 4 vCPUs (AMD EPYC 9755).", "bands that could complete a lower chain, in r²SCAN at the searches' cutoff, in our DFT code (111 atoms): 184 s on one H100."]}